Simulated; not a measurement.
{"formula": "RuAsP", "space_group": "P2/m", "property": "phonon spectrum", "method": {"name": "harmonic phonons by finite displacements in r²SCAN", "program": "The DFT code for the forces and phonopy 4.13 for the interpolation, with our own scripts for the force constants and sums", "known_error": "In our tests of r²SCAN on insulators without moments, the highest optical frequency at Γ, without any longitudinal shift, was typically 1.3% from the measured one (91 crystals) and the entropy at 298 K 1.2% (62), with nine in ten within about 6 and 4%, but one soft polar mode was 30% too low."}, "notes": ["The force constants are from frozen waves at 10 distinct wavevectors, on a superlattice that is at least 11 Å across.", "The LO–TO splitting is from Born charges and ε∞ found by perturbation theory with r²SCAN.", "The sums over the modes are given whether or not the crystal survives to each temperature, and leave out anharmonicity and thermal expansion.", "An instability between the calculated wavevectors could be missed, as could a weak one to a uniform strain.", "The Debye temperature is that of a Debye spectrum with the same mean frequency, and can lie far from the usual one, which rests on the sound waves.", "The dispersion's lines are in the reciprocal axes of the conventional cell, and run from Γ up to the wave that doubles the primitive cell. A point with * is interpolated, which is least sure for the lowest branches, and can make a real mode imaginary. At ζ = 0 the longitudinal modes have their shift for that direction.", "Wavevectors q are in the reciprocal axes of the conventional cell."], "caution": "The crystal's structure or ground state is in some doubt; see the notes after the results.", "values": {"has_imaginary_modes": false, "highest_frequency_cm-1": 444, "optical_frequencies_at_gamma_cm-1": [160, 165, 178, 189, 190, 242, 245, 260, 262, 289, 300, 310, 321, 389, 444], "frequencies_at_zone_boundary_cm-1": {"q = (0, 0, 1/2)": [87, 104, 106, 134, 165, 173, 188, 206, 207, 212, 257, 278, 307, 313, 314, 375, 376, 434], "q = (1/2, 1/2, 0)": [94, 119, 153, 182, 202, 244, 245, 263, 276, 277, 278, 290, 298, 317, 330, 361, 368, 412], "q = (1/2, 0, 0)": [114, 119, 132, 144, 179, 183, 186, 193, 208, 236, 241, 257, 297, 302, 337, 384, 394, 415], "q = (1/2, 0, 1/2)": [114, 123, 147, 151, 156, 157, 205, 209, 230, 232, 240, 259, 301, 305, 328, 362, 398, 408], "q = (0, 1/2, 0)": [119, 154, 186, 208, 219, 230, 235, 237, 271, 277, 281, 291, 305, 322, 342, 349, 358, 402], "q = (1/2, 1/2, 1/2)": [137, 142, 142, 192, 213, 222, 228, 234, 272, 280, 284, 294, 311, 313, 346, 364, 375, 406], "q = (0, 1/2, 1/2)": [148, 173, 184, 190, 211, 221, 258, 260, 269, 269, 272, 295, 311, 321, 342, 346, 373, 387]}, "dispersion_cm-1": {"(ζ, 0, 0)": {"ζ = 0": [0, 0, 0, 160, 165, 181, 190, 190, 242, 248, 260, 263, 289, 300, 321, 368, 389, 444], "ζ = 1/8*": [35, 37, 55, 158, 168, 182, 189, 190, 242, 243, 259, 259, 291, 299, 324, 369, 389, 441], "ζ = 1/4*": [68, 72, 106, 152, 173, 175, 190, 192, 232, 242, 251, 256, 295, 299, 331, 374, 389, 434], "ζ = 3/8*": [97, 102, 142, 143, 166, 177, 192, 196, 217, 238, 244, 256, 297, 301, 336, 381, 390, 423], "ζ = 1/2": [114, 119, 132, 144, 179, 183, 186, 193, 208, 236, 241, 257, 297, 302, 337, 384, 394, 415]}, "(0, ζ, 0)": {"ζ = 0": [0, 0, 0, 160, 169, 178, 189, 192, 245, 260, 262, 289, 300, 310, 321, 347, 389, 444], "ζ = 1/8*": [48, 64, 89, 172, 182, 187, 192, 213, 247, 259, 274, 287, 299, 311, 319, 349, 384, 438], "ζ = 1/4*": [88, 114, 160, 187, 193, 199, 221, 246, 250, 257, 285, 297, 298, 309, 326, 352, 374, 425], "ζ = 3/8*": [111, 143, 189, 205, 207, 209, 239, 248, 257, 269, 284, 297, 302, 317, 337, 351, 363, 409], "ζ = 1/2": [119, 154, 186, 208, 219, 230, 235, 237, 271, 277, 281, 291, 305, 322, 342, 349, 358, 402]}, "(0, 0, ζ)": {"ζ = 0": [0, 0, 0, 160, 165, 182, 190, 194, 242, 246, 260, 266, 289, 300, 310, 354, 389, 444], "ζ = 1/8*": [23, 34, 52, 153, 169, 178, 191, 194, 237, 242, 264, 264, 293, 300, 313, 354, 389, 442], "ζ = 1/4*": [47, 65, 99, 139, 168, 171, 192, 196, 227, 231, 260, 271, 300, 303, 317, 358, 388, 439], "ζ = 3/8*": [71, 91, 121, 131, 158, 173, 191, 201, 216, 218, 258, 276, 306, 308, 317, 366, 384, 435], "ζ = 1/2": [87, 104, 106, 134, 165, 173, 188, 206, 207, 212, 257, 278, 307, 313, 314, 375, 376, 434]}}, "density_of_states": {"bin_width_cm-1": 25, "percent_of_modes": [0, 0, 1, 2, 5, 6, 7, 11, 7, 11, 9, 11, 10, 4, 6, 5, 4, 1]}, "mean_frequency_cm-1": 253, "mean_frequency_by_element_cm-1": {"Ru": 216, "As": 226, "P": 318}, "debye_temperature_of_the_mean_frequency_K": 486, "widest_gap_cm-1": 0, "zero_point_energy_meV_per_atom": 47.1, "vibrational_free_energy_meV_per_atom": {"50 K": 47, "100 K": 46, "200 K": 35, "298 K": 16, "600 K": -85, "1000 K": -277}, "vibrational_entropy_J_per_K_mol_atoms": {"50 K": 0.8, "100 K": 4.9, "200 K": 15.1, "298 K": 23.3, "600 K": 39.5, "1000 K": 52.0}, "isochoric_heat_capacity_J_per_K_mol_atoms": {"50 K": 2.5, "100 K": 10.1, "200 K": 18.8, "298 K": 21.8, "600 K": 24.1, "1000 K": 24.6}, "isochoric_specific_heat_at_298_K_J_per_g_K": 0.317, "mean_on_site_force_constant_N_per_m": {"Ru": 305, "As": 249, "P": 195}, "rms_displacement_along_one_axis_at_298_K_Å": {"Ru": 0.05, "As": 0.057, "P": 0.061}, "rms_displacement_along_one_axis_at_0_K_Å": {"Ru": 0.03, "As": 0.034, "P": 0.043}, "rms_displacement_by_axis_at_298_K_Å": {"Ru": {"a": 0.051, "b": 0.048, "c": 0.05}, "As": {"a": 0.054, "b": 0.061, "c": 0.055}, "P": {"a": 0.057, "b": 0.065, "c": 0.06}}}, "structure": {"cell": {"a": 5.278, "b": 2.952, "c": 6.059, "beta": 91.67}, "sites": [["Ru", "1a", 0, 0, 0], ["Ru", "1h", 0.5, 0.5, 0.5], ["As", "2m", 0.1709, 0, 0.6347], ["P", "2n", 0.3358, 0.5, 0.1261]], "relaxed_in": "r²SCAN", "starting_structure": "a calculated one from the Materials Project"}, "ground_state": {"method": "r²SCAN", "program": "dft", "energy_above_hull_meV_per_atom": 40, "magnetic_order": "none"}, "notes_on_the_results": {"notes": ["The optical frequencies at Γ are without the shift of the longitudinal modes, which takes none above the highest.", "The zone's boundary is listed only where a wave doubles the cell. The softest mode there has 67% of its kinetic energy on As and 31% on Ru, and moves the atoms mostly along b. As moves furthest.", "The spectrum has no gap wider than 6 cm⁻¹.", "The remaining notes are on the crystal's structure and ground state.", "Another structure of this formula, one from OQMD in space group Pmn2_1, lies 34 meV per atom below the crystal.", "In r²SCAN, a gap as narrow as this crystal's is often half the real one, or less."]}, "run_times": {"this_property": ["r²SCAN single point, 17 runs (6 atoms, 576 k-points): 24 to 54 s each on 4 vCPUs (Intel Xeon), summing to 14 min.", "r²SCAN single point, 60 runs: from 11 s (12 atoms, 288 k-points) to 95 s (24 atoms, 144 k-points) on 16 vCPUs, summing to 31 min.", "r²SCAN DFPT permittivity and Born charges with their ground state (6 atoms, 240 k-points, further k-points of its own for the field's response): 62 s on 4 vCPUs (Intel Xeon 6975P-C).", "phonopy, phonon spectrum and thermal properties from given force constants (6 atoms): 6 s on 4 vCPUs (AMD EPYC).", "phonopy, phonon density of states from given force constants (6 atoms): 4 s on 4 vCPUs (AMD EPYC).", "phonopy, phonon dispersion from given force constants (6 atoms): 5 s on 4 vCPUs (AMD EPYC).", "Together these used 9.2 vCPU-hours."]}}